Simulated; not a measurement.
{"formula": "RbLiMnBr4", "space_group": "P2_1/m", "property": "altermagnetism and spin splitting", "method": {"name": "r²SCAN+U+rVV10 (U = 1.7 eV on Mn)", "program": "dft", "known_error": "Its classing of a given order agreed with a second analysis for all 137 antiferromagnets in our tests, so it is as sure as the calculated order and structure."}, "notes": ["The remaining notes are on the crystal's structure and ground state.", "In our tests on five chlorides and bromides, the gap in r²SCAN with a U was up to 1.5 eV too narrow.", "r²SCAN+U+rVV10 can choose the wrong magnetic order, or give one to a crystal that really has none."], "values": {"is_altermagnet": false, "largest_spin_moment_within_a_sphere_μB": 4.41}, "structure": {"cell": {"a": 6.514, "b": 7.482, "c": 8.977, "beta": 103.58}, "sites": [["Rb", "2e", 0.2222, 0.25, 0.0717], ["Li", "2e", 0.3129, 0.25, 0.6639], ["Mn", "2e", 0.8102, 0.25, 0.6523], ["Br", "2e", 0.4837, 0.25, 0.4423], ["Br", "2e", 0.6433, 0.25, 0.8864], ["Br", "4f", 0.0763, 0.0004, 0.7199]], "relaxed_in": "r²SCAN+U+rVV10 (U = 1.7 eV on Mn)", "starting_structure": "a calculated one from the Alexandria database"}, "ground_state": {"method": "r²SCAN+U+rVV10", "program": "dft", "energy_above_hull_meV_per_atom": 65, "magnetic_order": "antiferromagnetic"}, "notes_on_the_results": {"notes": ["In the calculated order, spins are opposed in all of the Mn–Mn pairs at 5.55 Å and in all at 5.71 Å. The real crystal's pattern can be another.", "It isn't an altermagnet, since an inversion takes one spin's atoms to the other's, which makes the two spins' bands the same at every k-point. None of the orders that were searched is one."]}}